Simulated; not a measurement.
{"formula": "WCo7", "space_group": "P-6m2", "property": "Raman spectrum", "method": {"name": "harmonic modes at Γ, from force constants by displacements in r²SCAN", "program": "The DFT code, with our own scripts for the modes and their symmetries", "known_error": "In our tests on 8 metals, half of 23 measured Raman lines were met within 2.1%, but three were 13 to 15% off."}, "notes": ["The lines' areas aren't calculated.", "Scattering by magnons is left out.", "The k-points can move a metal's low modes far: in our tests a denser mesh raised one by half in one metal, and made a large imaginary one real in another.", "The values leave out spin–orbit coupling.", "The remaining notes are on the crystal's structure and ground state.", "r²SCAN puts the magnetic metals Cr, Fe and Co too low in energy beside many of their compounds, so one that has been made can seem unstable, most of all where that element is among its competing phases.", "r²SCAN can give a metal moments that are too large, or that the real one lacks, and can choose the wrong order."], "caution": "Some of these results are doubtful; see the notes after them.", "values": {"lines_allowed_by_symmetry": 9, "strongest_line_cm-1": null, "strongest_line_percent_of_area": null, "strongest_line_efficiency_1e-9_per_cm_per_sr": null, "total_efficiency_1e-9_per_cm_per_sr": null, "lines": [{"frequency_cm-1": 111, "symmetry": "E′", "kinetic_energy_and_motion": "Co 59%, W 41%"}, {"frequency_cm-1": 161, "symmetry": "E′", "kinetic_energy_and_motion": "Co 97%"}, {"frequency_cm-1": 183, "symmetry": "E″", "kinetic_energy_and_motion": "Co 100%"}, {"frequency_cm-1": 186, "symmetry": "E′", "kinetic_energy_and_motion": "Co 88%"}, {"frequency_cm-1": 228, "symmetry": "E′", "kinetic_energy_and_motion": "Co 99%"}, {"frequency_cm-1": 257, "symmetry": "E″", "kinetic_energy_and_motion": "Co 100%"}, {"frequency_cm-1": 270, "symmetry": "A1′", "kinetic_energy_and_motion": "Co 100%"}, {"frequency_cm-1": 273, "symmetry": "E′", "kinetic_energy_and_motion": "Co 88%"}, {"frequency_cm-1": 286, "symmetry": "A1′", "kinetic_energy_and_motion": "Co 100%"}], "optical_modes_by_where_symmetry_allows_them": {"Raman": "2A1′ + 2E″", "infrared": "3A2″", "Raman and infrared": "5E′", "neither Raman nor infrared": "2A2′"}}, "structure": {"cell": {"a": 5.03, "c": 4.048}, "sites": [["W", "1a", 0, 0, 0], ["Co", "1d", "1/3", "2/3", 0.5], ["Co", "3j", 0.4991, 0.5009, 0], ["Co", "3k", 0.8277, 0.1723, 0.5]], "relaxed_in": "r²SCAN", "starting_structure": "an ordered model of a disordered alloy, made by putting other elements into a structure from the Materials Project or the Crystallography Open Database and relaxing it with the learned potential PET-OMat"}, "ground_state": {"method": "r²SCAN", "program": "dft", "energy_above_hull_meV_per_atom": 161, "magnetic_order": "ferromagnetic"}, "notes_on_the_results": {"notes": ["In r²SCAN the crystal has no gap, so any laser would be in resonance.", "A separate calculation of its harmonic spectrum, by frozen waves, found no imaginary mode at its own wavevectors."]}, "run_times": {"this_property": ["r²SCAN finite-difference Γ-point phonons with their ground state (8 atoms, 1,200 k-points, spin-polarised): 12 min on 16 vCPUs (AMD EPYC)."]}}